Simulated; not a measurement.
{"formula": "AgMgF3", "space_group": "R-3c", "property": "large polarons", "method": {"name": "r²SCAN, by Fröhlich's model and Feynman's solution of it, from the band masses, the Born charges and the vibrations at Γ", "program": "dft", "known_error": "In our tests on six simple semiconductors and halides, the electrons' coupling lay within 20% of the value that follows from measurements in five (listed by Devreese, arXiv:cond-mat/0004497) and was half of it in CuCl (whose measured phonon we took from memory), and holes, edges of d or f bands and compounds of Pb, Bi or Po weren't tested."}, "notes": ["Masses are in electron masses, at the polar phonons' energy from each band edge, and α is the Fröhlich coupling. The model leaves out short-range forces, which can trap a carrier whatever its α.", "Here k is in the reciprocal vectors of the cell that is given.", "The remaining notes are on the crystal's structure and ground state.", "r²SCAN puts Cu's and Ag's filled d levels too high, so such a compound's gap is typically 1 to 2 eV too narrow, and can close."], "caution": "Some of these results are doubtful; see the notes after them.", "structure": {"cell": {"a": 5.527, "c": 13.507}, "sites": [["Ag", "6a", 0, 0, 0.25], ["Mg", "6b", 0, 0, 0], ["F", "18e", 0.4398, 0, 0.25]], "relaxed_in": "r²SCAN", "starting_structure": "a calculated one from the Materials Project"}, "values": {"electron_frohlich_coupling": null, "electron_polaron_binding_meV": null, "electron_polaron_mass_m_e": null, "hole_frohlich_coupling": null, "hole_polaron_binding_meV": null, "hole_polaron_mass_m_e": null, "mean_longitudinal_polar_phonon_meV": null}, "ground_state": {"method": "r²SCAN", "program": "dft", "energy_above_hull_meV_per_atom": 0, "magnetic_order": "none"}, "notes_on_the_results": {"notes": ["A vibration at Γ is too near zero to tell whether the crystal would distort. It lies at 28i cm⁻¹, and its kinetic energy is 93% F.", "ε∞ is 2.58. What follows is for the undistorted crystal, and leaves out any vibration that stays imaginary with the long wave's own field. By the others, 1/ε∞ − 1/ε₀, as a mean over directions, is 0.276. The longitudinal polar modes that screen most lie between 17 and 70 meV. One mean stands for them only roughly. Of all this, only ε∞ counts as a value.", "Electrons, at Γ: the conductivity mass is 0.49, and α uses ⟨√m⟩² = 0.49. Summed over the polar modes, α is 3.61, and with a mean phonon of 42 meV the length √(ħ/2mω) is 13.6 Å. The polaron is bound by 161 meV, and its mass is 1.1. None of these numbers for the electrons counts as a value, since the crystal may distort.", "Holes, at a point near k = (0, 0.52, 0.03): the conductivity mass is 4.6, and α uses ⟨√m⟩² = 6.8, over 2 bands. Summed over the polar modes, α is 13.85, and with a mean phonon of 42 meV the length √(ħ/2mω) is 3.7 Å. The polaron is bound by 964 meV, and its mass is 9500. With the band's anisotropy, the coupling is taken to add to the polaron's mass as α = 18.60 would in a round band. The bands' mixing, which is left out, would make the polaron heavier. By direction and band, the masses run from about 2.1 to 53 or more, so one mass stands for them only roughly. The polaron's binding and mass are unsure, since so strongly coupled a carrier may well trap itself and hop, which a large polaron's model doesn't describe. None of these numbers for the holes counts as a value, since the crystal may distort, and since in r²SCAN another valley at the zone-boundary point k = (0, 0.5, 1), or a flat stretch of the band, lies within 0.05 eV of their edge, and the model leaves that out.", "The remaining notes are on the crystal's structure and ground state.", "Learned potentials relaxed some other structures of this formula and put them higher, and DFT didn't calculate them, so one may still be lower."]}, "run_times": {"this_property": ["r²SCAN DFPT Γ-point phonons, permittivity and Born charges with their ground state (10 atoms, 4×4×4 k-mesh, further k-points of its own for the field's response): 16 s on 16 vCPUs (AMD EPYC).", "r²SCAN single point with band energies, 5 runs (10 atoms, 4×4×4 k-mesh): from 6 s (bands at 1 k-point) to 20 s (bands at 197 k-points) on 4 vCPUs (AMD EPYC), summing to 49 s.", "Together these used 7.5 vCPU-minutes."]}}